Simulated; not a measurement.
{"formula": "CdGeN2", "space_group": "Pna2_1", "property": "point defect", "of": {"defect": "O on N's site", "site": ["N", "4a", 0.0475, 0.5928, 0.3435]}, "method": {"name": "HSE06 supercell at one k-point, with the atoms held where r²SCAN left them after a search in PBEsol, and corrected for its size", "program": "VASP 6.6.1, with our DFT code for the band gap and the permittivities, and pydefect 0.10.1 for the correction", "known_error": "Twenty donors' levels were 0.13 eV from measured ones on average, but the eight deeper than 0.1 eV were 0.3 off and the worst 1.2."}, "notes": ["Charges from +1 to −1 were calculated, in a supercell of 64 atoms whose images lie 10.4 Å apart. There, at one mean-value k-point, away from Γ, VASP relaxed twelve defect structures with PBEsol, and then, with r²SCAN, the best at each charge that the defect held. A relaxation stops, often at its first step in the second functional, once it is predicted to gain under 4 meV more in the first or 8 meV in the second, and that gain is counted. One that runs out of steps may have up to 50 meV left. The size correction (after Kumagai and Oba) uses a static permittivity of 10.8 to 11.9 by axis. Of two sites it is on the one that is lowest at a charge of +1, by 0.03 eV in PBEsol. Its other charges were started only there, and on another site its levels may differ.", "Only the nearest neighbours are listed, so longer bonds may be left out.", "A shallow level's depth isn't the hybrid's own, since the model takes its mass and permittivity from the study in r²SCAN.", "The remaining notes are on the crystal's structure and ground state.", "The gap in r²SCAN is typically 20 to 30% too narrow, by our tests."], "caution": "Some of these results are doubtful; see the notes after them.", "structure": {"cell": {"a": 5.613, "b": 6.891, "c": 5.425}, "sites": [["Cd", "4a", 0.0789, 0.1236, 0], ["Ge", "4a", 0.0662, 0.6254, 0.0033], ["N", "4a", 0.0475, 0.5928, 0.3435], ["N", "4a", 0.1143, 0.1576, 0.4151]], "relaxed_in": "r²SCAN", "starting_structure": "a calculated one from the Materials Project"}, "values": {"host_band_gap_eV": 2.27, "stable_charges": [1, 0], "transition_levels": [{"charges": "+1/0", "above_valence_band_eV": 2.25, "below_conduction_band_eV": 0.02, "kind": "shallow donor"}]}, "ground_state": {"method": "r²SCAN", "program": "our DFT code", "energy_above_hull_meV_per_atom": 0, "magnetic_order": "none"}, "notes_on_the_results": {"notes": ["VASP then ran HSE06 on two of the defect's structures and on the perfect cell, with the atoms held. Those are the states that were stable in r²SCAN or might become so, and the hybrid hasn't tested any other charge. The valence-band top is the perfect cell's highest level, moved by r²SCAN's step from its k-point to the true top, and the gap of 2.3 eV is HSE06's by our DFT code.", "As the Fermi level rises through the gap, the defect's charge goes from +1 to 0. (+1/0) is shallow: no deeper state of its electron was found, and a hydrogen-like model with a calculated band mass of 0.17 free-electron masses binds it by roughly 0.018 eV. No negative state was found to be stable in the gap.", "Counting from the valence-band top, the study from r²SCAN's energies, in the same gap, has (+1/0) shallow, about 0.018 eV from the conduction-band bottom by a hydrogen-like model.", "At a charge of +1, it has 2 Ge at 1.90 Å and 2 Cd at 2.39 Å, where N had 2 Ge at 1.86 Å and 2 Cd at 2.25 to 2.27 Å.", "In HSE06 some of the charge is in a band at a charge of 0, so that state is left out.", "At a charge of −1 the extra electrons spread widely from each of the search's usual starting structures that settled in PBEsol, whose conduction band lies too low. So four distorted starting structures were relaxed again at a k-point where that band lies 0.87 eV higher. The lowest structure that kept those electrons localised was relaxed in r²SCAN at the usual k-point, and kept them there too.", "These further numbers aren't settled. A state at a charge of 0 isn't counted, since some of the charge is in a band. If it is counted, then by HSE06's own states, at +1 and 0, (+1/0) lies 0.82 eV inside the conduction band. The energy of so spread an electron depends on the cell. At its one k-point, the perfect crystal's lowest empty level lies 1.27 eV above the conduction-band bottom, and the electron gains up to 0.16 eV by exchange with itself."]}, "run_times": {"this_property": ["Our DFT code, r²SCAN single point (16 atoms, 48 k-points): 8 s on 4 vCPUs (Intel Xeon 6975P-C).", "Our DFT code, HSE06 single point with band energies (16 atoms, 90 k-points, bands at 1 k-point): 1.9 min on 16 vCPUs (AMD EPYC).", "Our DFT code, r²SCAN single point with band energies (16 atoms, 108 k-points, bands at 4 k-points): 14 s on 4 vCPUs (AMD EPYC 9R45).", "Our DFT code, r²SCAN DFPT Γ-point phonons, permittivity and Born charges with their ground state (16 atoms, 120 k-points, further k-points of its own for the field's response): 9 s on one H100 GPU.", "pydefect, finite-size charge corrections, 13 runs: 2 to 4 s each on 4 vCPUs (AMD EPYC), summing to 28 s.", "Its runs, timed or not, include those on the perfect crystal, and the semilocal search for the defect's structures."]}}